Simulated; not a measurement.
{"film": "amorphous InGaZnO₄ of low density (4.75 g/cm³)", "defect": "one H in an oxygen vacancy", "method": "Plane-wave PAW DFT in VASP 6.6.1, with the potentials In_d, Ga_d_GW, Zn, O and H, at 450 eV, in a periodic amorphous cell of about 72 metal atoms, made self-consistent at the one k-point (¼, ¼, ¼). Each run begins with a rough one in PBEsol, which in a charged cell gives a BRMIX warning, as it starts from neutral atoms. Every run is a single point at a structure that r²SCAN relaxed in our DFT code, in a cell that a learned potential had quenched. A defect's structure is a minimum from a search about one site. It needn't be the lowest there, nor its charge the stable one. The cell has one defect for about 100 O, and a uniform background cancels any charge. Its O are matched to the perfect film's by the least movement, which also names any vacant site, and a distance from the defect is from the nearest of that site and its H. r²SCAN and LAK are meta-GGAs, and HSE06 is a screened hybrid. A shift is a core electron's binding energy, as XPS sees it, less its element's mean in the perfect cell. An initial-state shift has no hole, and is that of the depth of r²SCAN's 1s level, for the metals too. A shift with the hole comes from the cost in total energy of taking an electron from one atom's O 1s, In 3d, Ga 2p or Zn 2p shell and out of the cell, while the valence electrons relax, without spin, and the atoms and the other core electrons are held. That cost less the 1s level's depth is set against its mean over eight O, or two atoms of that metal, drawn at random from the perfect cell, and the difference is added to the initial-state shift. A defect's cell is aligned with the perfect one on the levels of the half of the atoms that lie furthest from the defect. The atoms described are any hydroxyl's O, the nearest metal to any H on metal and, where electrons are trapped, the nearby metal or pair of metals whose spheres gain most s electrons in r²SCAN. Beside an H, those must also match the metals that hold the electrons in our DFT code. If that leaves no O or no metal, the most changed one is added, which is that within 4 Å whose 1s level the defect moves most, up or down. In, Ga and Zn count as bonded to O within 2.65, 2.35 and 2.5 Å, and to H within 2.45, 2.2 and 2.25, and H to O within 1.3.", "film's_making": "The film is modelled by 8 cubic, periodic and stoichiometric cells of 168 atoms, with no surface and no hydrogen of their own. A learned potential cooled each from a melt, at 10 K/ps from 1,900 to 700 K, in a swollen box that it then released, which left it less dense, with wider voids. r²SCAN relaxed the cells to zero pressure, though a cube keeps a shear stress of about 1 GPa, and aged them: it put a vacancy (neutral, and +2) or a proton at each O, or a hydride beside each metal atom, relaxed, undid that and relaxed again, and kept any form that was over 0.04 eV lower with no O–O or metal–metal bond. A wider search can still find lower ones. A sputtered or ALD film isn't made so, and its structure may differ.", "known_errors": "An initial-state shift can have the wrong sign beside a defect: in our first 450 or so defects, r²SCAN's hole added 0.4 to 1.0 eV at a hydroxyl, and took 0.3 to 1.0 eV from a metal with trapped electrons, 0.2 ± 0.1 from a hydride's metal and 0.1 ± 0.2 from an O beside a vacancy. Beside a charged defect that was alone, with no free carriers, the shifts would be roughly 0.2 eV higher for each positive charge and lower for each negative one, which can be 100% of them, and that isn't added. The few drawn atoms leave the zero of the shifts with a hole unsure by about 0.04 eV, or 8% of a shift of 0.5 eV. In five defects' cells, a cutoff of 600 eV or four k-points moved r²SCAN's shifts by at most 0.01 eV, or 2% of their mean size. Between gases, such shifts were within about 5% of those of PySCF with all electrons, though each metal had only two or three gases. No larger cell was tried, and no second code has repeated a film.", "lab_check": "Against hydroxyls' measured O 1s shifts in eight crystalline hydroxides and oxyhydroxides, r²SCAN's were 14% (0.16 eV) off on average, mostly too small, which passes our bar of 25%. LAK's and HSE06's were 12% off. In amorphous InGaZnO₄, ZnGa₂O₄ and ZnAl₂O₄, seven separations of O 1s from a metal's line, less the same in that metal's own oxide, were 92% (0.23 eV) off in r²SCAN, which misses that bar, though the sources themselves scatter by 0.1 to 0.3 eV. The shifts of metal–metal bonds in GaSe and InSe had the right sign and were 33% too small, but are too few for a test. No shift at a vacancy or a hydride was checked.", "series": "XPS shifts: single H atoms in oxygen vacancies in amorphous InGaZnO₄ of low density (4.75 g/cm³)", "cell": {"name": "cell 3, site 119", "atoms_with_no_defect": "In24 Ga24 Zn24 O96", "side_Å": 13.65, "film's_density_g/cm³": 4.75}, "charge": "−1", "hydrogen_is": "H on metal", "metals_about_the_vacant_site_in_the_perfect_film": "InZn3", "atoms_within_4_Å_of_the_defect_or_described_below,_by_their_numbers_in_this_cell,_xyz_in_Å": "the vacant site: 0.45 0.34 0.20; H 167: 0.00 0.00 0.00; Zn 69: 0.25 1.29 -1.18; In 8: 1.13 -1.53 0.11; Zn 55: -1.01 1.67 1.40; O 90: 2.13 1.53 -0.98; O 163: 0.36 1.59 2.64; O 85: -0.96 2.63 -0.46; O 129: 1.27 -1.30 -2.17; O 118: 1.27 -1.48 2.28; Zn 59: 3.13 1.75 0.63; O 75: -2.76 1.12 0.93; Zn 70: 1.68 0.20 3.15; O 78: 3.18 -1.29 -0.26; O 76: -0.10 1.14 -3.06; O 144: 0.04 -3.21 0.69; Zn 63: -0.99 -2.32 2.28; In 17: 3.11 -0.14 -2.03; Zn 54: -0.15 -0.74 -3.44; O 138: 3.42 0.94 2.26; In 11: -3.06 2.27 -0.80; O 112: -2.40 -2.83 -1.21; In 15: -3.27 -2.17 0.97", "about_this_form": ["In r²SCAN this form's highest filled level lies over the conduction edge or within 0.3 eV of it, so in a larger cell the band may take its electrons.", "Its H is bonded as at charge +1, and metals nearby trap the two further electrons. Except in Ga-rich films with no In, such forms nearly always lie over their site's form at +1 in HSE06, even with the Fermi level at the conduction edge."], "atoms": [{"line": "O 1s of atom 85", "is": "the most changed O within 4 Å", "neighbours_(and_how_many_O_each_metal_has)": "Zn at 1.95 Å (3 O), Zn at 2.09 Å (3 O), In at 2.15 Å (5 O), In at 2.18 Å (5 O)", "from_the_defect_Å": 2.77, "in_the_perfect_film": "Zn at 1.96 Å (4 O), In at 2.11 Å (5 O), In at 2.13 Å (5 O), Zn at 2.32 Å (4 O)", "moved_from_there_Å": 0.15, "initial-state_shift_in_r²SCAN_eV": 0.42, "of_which_the_change_from_the_perfect_film_eV": 0.45, "shift_with_the_hole_eV": {"r²SCAN": 0.18, "LAK": 0.18, "HSE06": 0.22}}, {"line": "Zn 2p of atom 69", "is": "the nearest metal to an H on metal", "neighbours": "O at 1.91, 1.92 and 1.95 Å; H at 1.77 Å; nearest metal Zn at 2.90 Å", "from_the_defect_Å": 1.69, "in_the_perfect_film": "O at 1.90, 1.93, 1.96 and 2.00 Å; nearest metal Zn at 2.89 Å", "moved_from_there_Å": 0.33, "initial-state_shift_in_r²SCAN_eV": 0.51, "of_which_the_change_from_the_perfect_film_eV": 0.91, "shift_with_the_hole_eV": {"r²SCAN": 0.1, "LAK": 0.09, "HSE06": 0.1}}, {"line": "In 3d of atom 15", "is": "a metal with a share of the trapped electrons", "neighbours": "O at 2.11, 2.16, 2.37 and 2.44 Å; nearest metal Zn at 2.63 Å", "from_the_defect_Å": 4.04, "in_the_perfect_film": "O at 2.04, 2.06, 2.15, 2.18 and 2.27 Å; nearest metal Ga at 2.94 Å", "moved_from_there_Å": 0.25, "s_electrons_gained_in_r²SCAN": 0.21, "initial-state_shift_in_r²SCAN_eV": -0.28, "of_which_the_change_from_the_perfect_film_eV": -0.54, "shift_with_the_hole_eV": {"r²SCAN": -0.91, "LAK": -0.88, "HSE06": -1.05}}], "other_atoms_within_4_Å": {"columns": "the atom (and its neighbours), its distance from the defect in Å, its initial-state shift in r²SCAN, and the change in that from the perfect film, in eV", "rows": ["In 8 (4 O and 1 H, was 6 O) 1.91 0.55 0.27", "Zn 55 (3 O, was 4 O) 2.31 1.09 0.88", "O 90 (In2Zn2) 2.37 0.14 0.35", "O 163 (GaZn2) 2.74 0.17 0.39", "O 129 (In2Zn2) 2.83 0.26 0.42", "O 118 (In2Zn2) 2.88 -0.17 -0.27", "Zn 59 (3 O, was 4 O) 3.05 0.97 0.34", "O 75 (InGaZn) 3.12 0.18 0.07", "Zn 70 (4 O) 3.20 -0.16 -0.14", "O 78 (In2Ga, was In2GaZn) 3.21 0.12 -0.01", "O 76 (GaZn2) 3.27 0.05 0.18", "O 144 (In2GaZn) 3.28 -0.01 -0.35", "Zn 63 (4 O) 3.40 0.23 0.43", "In 17 (5 O) 3.50 0.37 0.20", "Zn 54 (4 O) 3.52 0.05 0.18", "O 138 (Zn4) 3.66 0.18 0.16", "In 11 (5 O) 3.89 0.32 0.17", "O 112 (InGa2) 3.91 -0.14 -0.30"]}, "initial-state_shifts_in_r²SCAN_of_the_cell's_95_O": {"mean_change_from_the_perfect_film_of_the_11_within_4_Å_eV": 0.1, "greatest_eV": {"here": 0.65, "at_the_same_sites_in_the_perfect_film": 0.85}, "number_over_+0.8_eV": {"here": 0, "at_the_same_sites_in_the_perfect_film": 1}}, "rough_addition_to_the_shifts_beside_the_defect_if_it_were_alone,_with_no_background_or_free_carriers,_as_a_point_charge_in_the_film's_calculated_static_permittivity_eV": -0.31, "mean_seconds_for_one_hole_on_16_vCPUs,_with_the_last_two_starting_from_r²SCAN's_orbitals": {"the start in PBEsol": 305, "r²SCAN": 551, "LAK": 563, "HSE06": 2491}, "run_times": ["r²SCAN ground state, with core levels and field gradients, in VASP, 2 runs (168 atoms): 926 to 928 s each on 16 vCPUs (Intel Xeon).", "single points with a core hole in r²SCAN, then LAK, then HSE06, in VASP, 3 runs (168 atoms): 3,498 to 4,192 s each on 16 vCPUs (AMD EPYC, Intel Xeon).", "LAK ground state, with core levels and field gradients, in VASP (168 atoms): 593 s on 16 vCPUs (AMD EPYC).", "HSE06 ground state, with core levels and field gradients, in VASP (168 atoms): 5,245 s on 16 vCPUs (Intel Xeon)."]}